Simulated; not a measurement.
{"formula": "ZnIn2S4", "space_group": "P2/m", "property": "orbital make-up of the electronic states", "method": {"name": "r²SCAN+rVV10, with Löwdin's projections of the states", "program": "our DFT code", "known_error": "In our tests on 61 crystals, our DFT code and VASP agreed within 0.05 eV on a centre and 1 point on a share nine times in ten, but another choice of orbitals often changes a share by 10 to 60% of itself, and typically moves a centre by 0.1 eV, or by 0.3 for an early metal's d and 0.7 for a metal's p."}, "notes": ["Our DFT code projects the states on free atoms' orbitals, made orthogonal by Löwdin's method, and our own script averages over energy, so counts and shares are approximate.", "A shell's centre is the mean energy of the middle 80% of its filled states, over all its element's atoms, and its marks are the means around their 10% and 90% points. Its count includes its share of the bonds, so a formally empty shell has one too.", "In our tests against measurement (in arXiv:1505.05245 and arXiv:2007.11150), r²SCAN put the d states of Zn and Cd 1.6 to 3.2 eV too high.", "Energies are from the valence-band top, and states are counted down to −17 eV. A shell may have gaps between its marks, so its centre is a mean and needn't be a level. Weight in a distant band can pull a mark far out, and the centre too.", "The shares of the highest filled and the lowest empty state are means over any states that are degenerate with them. Those within 0.3 eV can differ, since a flatter band nearby can outweigh that state.", "The rest of the states lies in shells that aren't named, such as most elements' outer s, or in no orbital, as between the atoms. Most metals' empty p shells aren't projected on, so their neighbours' counts and shares take in part of that weight.", "These states are calculated without spin–orbit coupling, which would split In 5p.", "The remaining notes are on the crystal's structure and ground state.", "The gap in r²SCAN+rVV10 is typically 20 to 30% too narrow, by our tests."], "structure": {"cell": {"a": 6.695, "b": 3.869, "c": 12.545, "beta": 100.07}, "sites": [["Zn", "2m", 0.2379, 0, 0.697], ["In", "1a", 0, 0, 0], ["In", "1e", 0.5, 0.5, 0], ["In", "2n", 0.278, 0.5, 0.3181], ["S", "2m", 0.1071, 0, 0.3802], ["S", "2m", 0.2956, 0, 0.8884], ["S", "2n", 0.2026, 0.5, 0.1123], ["S", "2n", 0.3566, 0.5, 0.627]], "relaxed_in": "r²SCAN+rVV10", "starting_structure": "a calculated one from the Alexandria database"}, "values": {"filled_shells": {"Zn 3d": {"electrons_per_atom": 10.0, "centre_eV": -5.85, "lower_mark_eV": -6.1, "upper_mark_eV": -4.9}, "In 5s": {"electrons_per_atom": 0.9, "centre_eV": -6.13, "lower_mark_eV": -12.7, "upper_mark_eV": -3.4}, "In 5p": {"electrons_per_atom": 1.5, "centre_eV": null, "lower_mark_eV": null, "upper_mark_eV": -1.5}, "S 3p": {"electrons_per_atom": 4.8, "centre_eV": -2.19, "lower_mark_eV": -5.2, "upper_mark_eV": -0.5}}, "shares_within_0.3_eV_of_the_valence_band_top_percent": {"S 3p": 92, "Zn 3d": 3, "In 5p": 1, "the rest": 3}, "shares_within_0.3_eV_of_the_conduction_band_bottom_percent": {"In 5s": 43, "S 3p": 30, "In 5p": 7, "the rest": 20}, "shares_of_the_highest_filled_state_percent": {"S 3p": 93, "Zn 3d": 3, "In 5s": 1, "the rest": 3}, "shares_of_the_lowest_empty_state_percent": {"In 5s": 46, "S 3p": 19, "the rest": 35}}, "ground_state": {"method": "r²SCAN+rVV10", "program": "our DFT code", "energy_above_hull_meV_per_atom": 14, "magnetic_order": "none"}, "notes_on_the_results": {"notes": ["Part of In 5p lies far down, among the s bands, which pull its lower mark down to −12.8 eV, and can pull its centre too, which comes out at −5.77 eV, so neither is given as a value.", "The remaining notes are on the crystal's structure and ground state.", "The crystal lies 14 meV per atom above another structure of this formula, one from the Materials Project in space group Fd-3m."]}, "run_times": {"this_property": ["Our DFT code, r²SCAN+rVV10 single point with density of states (14 atoms, 84 k-points, 630-point k-mesh for the density of states): 21 s on 16 vCPUs (AMD EPYC)."]}}